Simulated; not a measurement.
{"material": "amorphous SiO₂/largely crystalline HfO₂ with an oxide layer of 75% Sc and 25% In", "family": "dipole layers between amorphous silica and largely crystalline hafnia", "design": {"dopant": "Sc", "codopant": "In", "share": 25}, "added_cations_1e14_per_cm2": {"In": 1.81, "Sc": 5.44}, "method": "Learned potentials made this structure. NEP89 quenched the two films, and PET-MAD relaxed them, and then, with every mass set to 25 u, melted the middle of the stack at 5000 K, held it at 3200 K for 4.5 ps, cooled it to 1400 K in 9 ps and then to 100 K, and relaxed it. r²SCAN at 500 eV (PAW, Γ point, dipole correction) then relaxed it for up to 12 steps, towards 0.12 eV/Å. Atoms tagged 0 stayed where the potentials put them, and those tagged 2 moved as one body. The undoped stacks' and crystalline oxides' values were calculated beforehand in the DFT code, with the same PAW files. A threshold shift is the vacuum step of a blank, which is the same stack with a layer of HfO₂, less this stack's.", "check_against_measurements": "This method missed its check: for six elements, differences between mean shifts were 0.32 V off, where 0.25 was allowed and predicting no change gives 0.44. That supports a large change's direction, and not its size. The other quantities are unchecked. No measured shift was compared for In. Measured with Sc alone, in other stacks: −0.05 V for a whole film of its oxide, with fixed charge taken out (Adachi et al., ECS Transactions 11(4), 157, 2007).", "limits": "There is no silicon channel, gate metal or fixed charge, and the layer was put at the interface by hand. The potentials have no explicit long-range electrostatics. PET-MAD's energies favour large dipoles more than r²SCAN's do, so it probably exaggerates differences between layers. The slab's free faces can set its gap. The melt's height is fixed by an assumed volume for each oxide, which the added thickness mostly repeats.", "note": "This is one small glass. Its step scatters from glass to glass by 0.6 to 1.2 V, depending on the layer, so only the mean of many is a prediction. A state's shares are as the DFT code divides it among the atoms, and another division would give other shares.", "zero_of_the_shifts": "The blank only adds HfO₂ to HfO₂, which should shift nothing, yet its vacuum step lies 0.26 ± 0.05 V from that of the stack with no layer, for an unknown cause. So the zero of these shifts is unsure by about that much, and those from the blank were mostly more negative than the measured ones. This layer's mean shift is negative from the blank and positive from the stack with no layer, so the calculation doesn't show which way it moves a threshold.", "threshold_shift_of_all_cells_V": {"mean": -0.006, "standard_error": 0.071, "cells": 124, "mean_from_the_stack_with_no_layer": 0.261}, "r2SCAN": {"vacuum_step_hafnia_less_silica_eV": -0.997, "slab_gap_eV": 2.806, "highest_filled_state_shares": {"O": 0.95, "Si": 0.0, "Hf": 0.04, "In": 0.0, "Sc": 0.0}, "lowest_empty_state_shares": {"O": 0.47, "Si": 0.06, "Hf": 0.0, "In": 0.46, "Sc": 0.01}, "threshold_shift_V": -0.828, "largest_force_left_eV_per_angstrom": 0.069, "dopants": {"In": {"effective_coordination_number": 3.86, "oxygen_bond_angstrom": 2.062, "share_of_its_oxygens_on_Si": 0.75, "share_of_its_oxygens_on_Hf": 0.12}, "Sc": {"effective_coordination_number": 4.67, "oxygen_bond_angstrom": 2.038, "share_of_its_oxygens_on_Si": 0.26, "share_of_its_oxygens_on_Hf": 0.74}}, "Si_O_Si_bridges": 42, "oxygens_on_one_Si": 12, "O_O_bonds": 0}, "structure_from_the_learned_potentials": {"cell_angstrom": [10.5, 10.5, 29.0], "elements": "O Si O O O O O O Si Si O O O Si O O O Si O O Si O O O Si Si O Si Si Si Si O O O O O O Si Si O Si O Si O O O O O Si Si O O O Si O O O Si O O Si O Si O O Si Si O O O O O Hf O O O Hf O O O O O O O O O Hf O Hf O O O O O O O Hf O O O O O Hf O Hf O O O Hf O Hf Hf Hf O O O Hf O Hf Hf O O O Hf Hf O Hf O Hf O O Hf O O O Hf O Hf Hf Hf O Hf O O O In Sc Sc O O O O Sc In Sc O O O O O Sc Sc O O", "tags": "11000011000111110101000110110001100010001001010111000100100101010110100021211122221122221212212211122111121222221212111121122122212211111212211111111111111111111111", "positions_angstrom": [[9.516, 4.579, 12.592], [0.7, 1.318, 9.442], [7.84, 9.416, 5.801], [8.157, 5.403, 7.591], [1.144, 0.239, 6.048], [3.814, 4.537, 5.789], [7.358, 8.803, 10.18], [6.645, 0.855, 9.894], [5.002, 1.686, 6.324], [2.759, 5.348, 6.751], [5.724, 2.92, 5.578], [2.28, 4.805, 13.227], [4.88, 9.409, 10.443], [2.009, 0.616, 12.134], [7.146, 4.525, 11.637], [3.597, 0.339, 12.205], [7.448, 3.324, 9.099], [8.523, 5.307, 11.448], [1.737, 1.59, 8.17], [0.111, 8.638, 15.251], [8.158, 5.497, 5.963], [0.932, 2.723, 5.85], [3.029, 6.828, 6.17], [9.208, 5.023, 10.006], [8.543, 8.412, 11.198], [9.995, 9.21, 8.854], [8.552, 9.364, 12.486], [9.377, 4.438, 14.336], [6.322, 9.556, 6.367], [4.019, 7.942, 6.786], [8.679, 4.283, 8.641], [5.39, 5.708, 10.09], [8.242, 3.502, 15.06], [1.177, 5.092, 6.65], [6.14, 9.698, 7.985], [0.122, 8.522, 5.805], [7.791, 1.287, 13.445], [4.744, 5.787, 8.648], [5.435, 4.437, 6.032], [9.903, 0.354, 8.903], [5.632, 4.447, 11.081], [5.652, 0.36, 5.707], [0.051, 3.935, 6.428], [4.679, 4.702, 12.304], [9.838, 3.474, 7.823], [5.272, 3.072, 10.311], [8.956, 8.503, 7.841], [1.479, 0.465, 10.604], [7.464, 10.205, 13.344], [6.209, 2.266, 9.236], [4.578, 7.365, 8.222], [5.369, 8.294, 5.954], [9.338, 4.465, 5.474], [4.566, 9.537, 12.062], [8.583, 6.984, 5.563], [2.973, 9.179, 6.695], [0.292, 2.719, 10.182], [1.333, 9.26, 6.652], [5.412, 1.902, 7.869], [2.654, 9.346, 16.16], [9.041, 8.372, 6.219], [3.863, 8.303, 12.8], [1.845, 1.586, 6.55], [8.409, 6.874, 11.72], [5.596, 4.886, 7.594], [3.869, 4.956, 13.65], [6.219, 9.797, 9.606], [3.397, 1.702, 6.141], [1.868, 2.172, 12.65], [3.217, 5.222, 8.334], [0.969, 8.95, 8.209], [6.674, 5.241, 5.334], [6.467, 7.752, 23.24], [1.159, 10.242, 13.191], [10.423, 6.013, 23.613], [7.964, 0.504, 17.412], [5.588, 7.831, 19.505], [10.044, 1.234, 15.723], [2.365, 9.509, 23.661], [5.17, 9.5, 23.61], [2.684, 4.254, 21.837], [10.464, 4.265, 21.65], [0.584, 2.394, 18.501], [9.014, 2.496, 20.03], [2.366, 6.003, 23.654], [7.94, 0.755, 21.849], [6.466, 0.752, 23.237], [7.612, 9.505, 23.666], [10.309, 4.029, 19.553], [10.47, 0.756, 21.653], [5.954, 1.929, 15.951], [10.416, 2.516, 23.604], [2.689, 0.754, 21.845], [3.177, 0.886, 18.125], [5.22, 7.746, 21.652], [7.942, 7.759, 21.856], [7.959, 1.455, 15.436], [4.191, 5.886, 19.921], [9.13, 9.56, 20.017], [5.213, 4.251, 21.644], [2.36, 2.508, 23.655], [3.919, 9.42, 19.983], [2.745, 9.24, 18.236], [5.22, 10.242, 17.687], [8.05, 0.723, 19.385], [10.472, 7.77, 21.661], [0.254, 3.636, 14.602], [7.936, 4.26, 21.844], [3.804, 6.003, 22.127], [7.607, 2.505, 23.655], [9.054, 6.009, 22.14], [1.216, 4.257, 23.233], [2.534, 2.796, 18.381], [5.219, 0.748, 21.649], [1.955, 3.345, 16.547], [5.169, 5.996, 23.605], [2.894, 6.034, 18.187], [2.626, 1.144, 15.127], [10.444, 8.143, 19.402], [8.076, 5.997, 18.29], [5.165, 2.504, 23.602], [6.948, 7.686, 17.897], [6.712, 4.56, 17.692], [1.222, 7.759, 23.243], [1.216, 0.758, 23.238], [9.624, 7.332, 17.756], [3.805, 9.504, 22.132], [7.612, 6.002, 23.664], [9.049, 2.509, 22.13], [0.849, 9.637, 18.45], [10.422, 9.517, 23.624], [3.8, 2.505, 22.126], [6.42, 2.13, 19.359], [9.348, 5.901, 14.934], [5.22, 9.302, 15.375], [0.971, 10.338, 15.144], [2.084, 6.472, 16.418], [6.462, 4.253, 23.232], [4.947, 0.729, 19.466], [9.058, 9.509, 22.144], [2.69, 7.757, 21.848], [5.521, 4.255, 19.484], [3.955, 2.624, 19.966], [1.849, 7.459, 19.13], [9.9, 8.547, 10.326], [0.892, 3.734, 11.845], [0.151, 6.942, 16.038], [2.245, 2.987, 14.578], [4.443, 6.104, 14.613], [4.203, 7.646, 17.997], [6.526, 9.829, 19.757], [4.161, 3.658, 14.637], [6.74, 9.321, 16.726], [3.726, 7.973, 14.858], [5.551, 3.831, 16.19], [6.008, 9.904, 12.742], [1.731, 4.601, 19.137], [6.683, 6.006, 19.798], [4.184, 4.168, 17.809], [9.513, 4.48, 17.736], [4.299, 0.444, 16.016], [10.487, 3.016, 16.645], [7.685, 9.905, 14.964], [9.378, 5.948, 19.943]]}, "structure_after_r2SCAN": {"cell_angstrom": [10.5, 10.5, 29.0], "elements": "O Si O O O O O O Si Si O O O Si O O O Si O O Si O O O Si Si O Si Si Si Si O O O O O O Si Si O Si O Si O O O O O Si Si O O O Si O O O Si O O Si O Si O O Si Si O O O O O Hf O O O Hf O O O O O O O O O Hf O Hf O O O O O O O Hf O O O O O Hf O Hf O O O Hf O Hf Hf Hf O O O Hf O Hf Hf O O O Hf Hf O Hf O Hf O O Hf O O O Hf O Hf Hf Hf O Hf O O O In Sc Sc O O O O Sc In Sc O O O O O Sc Sc O O", "tags": "11000011000111110101000110110001100010001001010111000100100101010110100021211122221122221212212211122111121222221212111121122122212211111212211111111111111111111111", "positions_angstrom": [[9.351, 4.43, 12.57], [0.697, 1.294, 9.426], [7.84, 9.416, 5.801], [8.157, 5.403, 7.591], [1.144, 0.239, 6.048], [3.814, 4.537, 5.789], [7.282, 8.746, 10.16], [6.67, 0.847, 9.889], [5.002, 1.686, 6.324], [2.759, 5.348, 6.751], [5.724, 2.92, 5.578], [2.03, 4.705, 13.123], [4.775, 9.482, 10.28], [1.929, 0.509, 12.113], [7.008, 4.52, 11.678], [3.534, 0.27, 12.211], [7.448, 3.324, 9.099], [8.415, 5.245, 11.455], [1.737, 1.59, 8.17], [-0.107, 8.381, 15.012], [8.158, 5.497, 5.963], [0.932, 2.723, 5.85], [3.029, 6.828, 6.17], [9.157, 4.99, 10.032], [8.487, 8.35, 11.158], [9.995, 9.21, 8.854], [8.484, 9.296, 12.45], [9.106, 4.223, 14.284], [6.322, 9.556, 6.367], [4.019, 7.942, 6.786], [8.679, 4.283, 8.641], [5.332, 5.69, 10.109], [8.031, 3.208, 14.99], [1.177, 5.092, 6.65], [6.14, 9.698, 7.985], [0.122, 8.522, 5.805], [7.438, 1.07, 13.404], [4.744, 5.787, 8.648], [5.435, 4.437, 6.032], [9.903, 0.354, 8.903], [5.513, 4.409, 11.087], [5.652, 0.36, 5.707], [0.051, 3.935, 6.428], [4.47, 4.575, 12.254], [9.838, 3.474, 7.823], [5.237, 3.04, 10.279], [8.956, 8.503, 7.841], [1.477, 0.408, 10.554], [7.271, 9.972, 13.283], [6.216, 2.256, 9.233], [4.578, 7.365, 8.222], [5.369, 8.294, 5.954], [9.338, 4.465, 5.474], [4.431, 9.444, 11.882], [8.583, 6.984, 5.563], [2.973, 9.179, 6.695], [0.231, 2.673, 10.145], [1.333, 9.26, 6.652], [5.412, 1.902, 7.869], [2.389, 9.076, 15.969], [9.041, 8.372, 6.219], [3.63, 8.172, 12.438], [1.845, 1.586, 6.55], [8.351, 6.819, 11.69], [5.596, 4.886, 7.594], [3.602, 4.848, 13.565], [6.204, 9.804, 9.586], [3.397, 1.702, 6.141], [1.674, 2.038, 12.643], [3.217, 5.222, 8.334], [0.969, 8.95, 8.209], [6.674, 5.241, 5.334], [6.132, 7.446, 23.119], [1.084, 10.041, 13.09], [10.089, 5.707, 23.492], [7.627, 0.207, 17.317], [5.202, 7.48, 19.375], [9.764, 0.978, 15.604], [2.031, 9.203, 23.54], [4.836, 9.194, 23.489], [2.349, 3.948, 21.716], [10.13, 3.959, 21.529], [0.236, 2.083, 18.408], [8.667, 2.202, 19.914], [2.031, 5.697, 23.534], [7.605, 0.449, 21.728], [6.131, 0.446, 23.116], [7.277, 9.199, 23.546], [9.962, 3.737, 19.446], [10.136, 0.45, 21.532], [5.638, 1.665, 15.889], [10.081, 2.21, 23.483], [2.355, 0.448, 21.724], [2.855, 0.568, 18.009], [4.886, 7.44, 21.531], [7.608, 7.453, 21.735], [7.667, 1.193, 15.383], [3.867, 5.606, 19.814], [8.831, 9.279, 19.881], [4.878, 3.945, 21.523], [2.025, 2.202, 23.534], [3.578, 9.091, 19.845], [2.443, 8.898, 18.063], [4.868, 9.874, 17.58], [7.718, 0.421, 19.296], [10.138, 7.464, 21.54], [0.022, 3.51, 14.584], [7.602, 3.954, 21.723], [3.469, 5.697, 22.006], [7.272, 2.199, 23.534], [8.72, 5.703, 22.019], [0.881, 3.951, 23.112], [2.184, 2.464, 18.323], [4.884, 0.442, 21.528], [1.65, 3.086, 16.518], [4.834, 5.69, 23.484], [2.503, 5.705, 18.111], [2.343, 0.969, 15.084], [10.121, 7.854, 19.25], [7.74, 5.715, 18.181], [4.83, 2.198, 23.482], [6.562, 7.376, 17.772], [6.396, 4.252, 17.603], [0.887, 7.453, 23.122], [0.882, 0.452, 23.117], [9.23, 7.092, 17.625], [3.471, 9.198, 22.011], [7.277, 5.696, 23.544], [8.715, 2.203, 22.009], [0.528, 9.279, 18.178], [10.087, 9.211, 23.503], [3.466, 2.199, 22.005], [6.064, 1.834, 19.238], [8.905, 5.679, 14.87], [4.976, 9.194, 15.187], [0.714, 10.098, 15.029], [1.553, 6.085, 16.443], [6.127, 3.947, 23.111], [4.616, 0.403, 19.36], [8.724, 9.203, 22.023], [2.356, 7.451, 21.728], [5.198, 3.935, 19.392], [3.612, 2.299, 19.872], [1.524, 7.167, 19.071], [9.852, 8.521, 10.307], [0.782, 3.663, 11.797], [-0.234, 6.724, 15.912], [1.991, 2.828, 14.564], [4.061, 6.061, 14.488], [3.834, 7.292, 17.846], [6.198, 9.542, 19.645], [3.883, 3.574, 14.578], [6.438, 9.038, 16.622], [3.497, 7.978, 14.48], [5.215, 3.546, 16.162], [5.888, 9.548, 12.599], [1.393, 4.266, 19.101], [6.355, 5.695, 19.692], [3.856, 3.846, 17.741], [9.178, 4.2, 17.629], [4.011, 0.242, 15.955], [10.174, 2.755, 16.553], [7.477, 9.635, 14.886], [9.051, 5.669, 19.817]]}, "run_times": ["melt and quench of 2 cells with the learned potential PET-MAD, 64 runs (164 atoms): 2,433 to 5,319 s each on 4 vCPUs (AMD EPYC, Intel Xeon).", "r²SCAN relaxation, 126 runs (164 atoms): 102 to 1,076 s each on 16 vCPUs (AMD EPYC, Intel Xeon).", "HSE06 single point, 4 runs (164 atoms): 652 to 1,494 s each on 16 vCPUs (AMD EPYC, Intel Xeon)."]}